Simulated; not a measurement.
{"formula": "FeInGaO4", "space_group": "Imma", "property": "electric field gradients and quadrupole couplings", "method": {"name": "r²SCAN+U (U = 2.5 eV on Fe)", "program": "dft", "known_error": "In our tests on 74 crystals, none a known magnet or with a U, 83 quadrupole couplings lay typically 10% from the measured ones, but small ones can be far off, and in four salts with nearly degenerate d orbitals Fe's Mössbauer splittings were mostly 1.6 to 3 times too large."}, "notes": ["The gradients are for atoms at rest. Vzz is the tensor's principal value of largest size. A coupling is the size of eQVzz/h, for the isotope's tabulated quadrupole moment Q (Stone, IAEA, INDC(NDS)-0833, 2021). A site's number counts its element's sites in the structure's order.", "Spin–orbit coupling is left out, which can move the gradients at and beside In. In our tests it moved some heavy elements' by next to nothing, and Bi's in Bi₂Se₃ by over half.", "The gradients are those of the magnetic state, whose order, uneven filling of the orbitals or slight distortion can give a site a gradient or an asymmetry that the structure's symmetry forbids. Where it makes a site's atoms differ, the largest is given. An NQR line leaves out the hyperfine field of that order, which would split it.", "The remaining notes are on the crystal's structure and ground state.", "In our tests on oxides, the gap in r²SCAN with a U missed measured ones by 0.5 eV on average, and was about as often too wide as too narrow.", "r²SCAN+U can choose the wrong magnetic order, or give one to a crystal that really has none."], "caution": "Some of these results are doubtful; see the notes after them.", "values": {"sites": {"Fe": {"Vzz_1e21_V_per_m2": -17.6, "asymmetry": 0.54}, "In": {"Vzz_1e21_V_per_m2": -2.55, "asymmetry": 0.83, "isotope": "115In", "quadrupole_coupling_size_MHz": 47.6, "highest_NQR_line_MHz": 7.47}, "Ga": {"Vzz_1e21_V_per_m2": -1.53, "asymmetry": 0.88, "Vzz_axis": "along b", "isotope": "69Ga", "quadrupole_coupling_size_MHz": 6.35, "highest_NQR_line_MHz": 3.56}, "O1": {"Vzz_1e21_V_per_m2": 7.26, "asymmetry": 0.36, "isotope": "17O", "quadrupole_coupling_size_MHz": 4.49, "highest_NQR_line_MHz": 1.32}, "O2": {"Vzz_1e21_V_per_m2": 6.2, "asymmetry": 0.49, "isotope": "17O", "quadrupole_coupling_size_MHz": 3.84, "highest_NQR_line_MHz": 1.1}}}, "structure": {"cell": {"a": 5.993, "b": 6.245, "c": 8.646}, "sites": [["Fe", "4c", 0.25, 0.25, 0.25], ["In", "4a", 0, 0, 0], ["Ga", "4e", 0, 0.25, 0.6308], ["O", "8h", 0, 0.0017, 0.2508], ["O", "8i", 0.2499, 0.25, 0.4988]], "relaxed_in": "r²SCAN+U (U = 2.5 eV on Fe)", "starting_structure": "a calculated one from the Alexandria database"}, "ground_state": {"method": "r²SCAN+U", "program": "dft", "energy_above_hull_meV_per_atom": 25, "magnetic_order": "antiferromagnetic"}, "notes_on_the_results": {"notes": ["By Löwdin's projections, Ga's p orbital along the axis of Vzz holds 0.42 electrons, and the two across it 0.42 each on average. These counts move charge from anions to cations, so they compare only between sites with like neighbours, and to about 0.03 electron. In our tests an imbalance of under 0.2 electron followed the gradient poorly.", "Where the asymmetry is near 1, Vzz's sign and axis say little.", "The remaining notes are on the crystal's structure and ground state.", "The lowest calculated mixture of competing phases rests on the fitted energy of Fe, with which that metal's compounds are usually off by 0.1 eV for each of its atoms, and seldom by over 0.3. Alloys and other metal-rich compounds of Fe are left out in r²SCAN+U, and one of them might lower the mixture.", "The electrons with a U may settle in several states, and this is the lowest that a search found in this cell."]}, "run_times": {"this_property": ["r²SCAN+U single point with electric field gradients (28 atoms, 108 k-points, spin-polarised): 45 s on 16 vCPUs (AMD EPYC).", "r²SCAN+U single point (28 atoms, 108 k-points, spin-polarised): 65 s on 16 vCPUs (AMD EPYC).", "Together these used 29 vCPU-minutes."]}}